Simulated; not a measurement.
{"formula": "CaInAlF6", "space_group": "P312", "property": "dielectric response", "method": {"name": "r²SCAN perturbation theory, at 0 K", "program": "dft", "known_error": "In our tests against measurements, in r²SCAN, electronic permittivities of main-group and closed-shell compounds were typically 4% too high (65 crystals), and static ones under 20 were 4% off (85, mostly measured at room temperature)."}, "notes": ["The indices and the reflectance, at normal incidence, hold well below the gap and above the vibrations, and the polarisability is by Clausius and Mossotti's relation. A single permittivity is a mean over directions, and the single index and the reflectance follow from the mean electronic permittivity. The principal indices are listed lowest first, and the birefringence is their spread.", "Tensors have x along a and y in the plane of a and b, and a Born tensor is that of the atom at its site's listed position, with a row for each direction of the field.", "The listed frequencies are harmonic, at Γ and transverse, with each degenerate set given once. Stability away from Γ wasn't calculated.", "The static permittivity is for a cell that keeps its shape, so it leaves out any part from a piezoelectric strain.", "The remaining notes are on the crystal's structure and ground state.", "The gap of a halide in r²SCAN is typically 25 to 35% too narrow, by our tests."], "structure": {"cell": {"a": 5.573, "c": 5.645}, "sites": [["Ca", "1a", 0, 0, 0], ["In", "1d", "1/3", "2/3", 0.5], ["Al", "1e", "2/3", "1/3", 0], ["F", "6l", 0.3904, 0.0725, 0.8172]], "relaxed_in": "r²SCAN", "starting_structure": "a calculated one from the Alexandria database"}, "values": {"static_permittivity": 13.4, "electronic_permittivity": 2.31, "ionic_permittivity": 11.1, "refractive_index": 1.52, "principal_refractive_indices": [1.513, 1.523, 1.523], "birefringence": 0.011, "reflectance_below_the_gap": 0.043, "electronic_polarisability_Å3_per_formula_unit": 11.0, "static_permittivity_tensor": [[9.57, 0, 0], [0, 9.57, 0], [0, 0, 21.1]], "electronic_permittivity_tensor": [[2.32, 0, 0], [0, 2.32, 0], [0, 0, 2.29]], "born_charges_e": [{"site": "Ca", "mean": 2.38, "tensor": [[2.53, 0, 0], [0, 2.53, 0], [0, 0, 2.06]]}, {"site": "In", "mean": 1.69, "tensor": [[1.52, 0, 0], [0, 1.52, 0], [0, 0, 2.03]]}, {"site": "Al", "mean": 3.0, "tensor": [[3.04, 0, 0], [0, 3.04, 0], [0, 0, 2.91]]}, {"site": "F", "mean": -1.18, "tensor": [[-1.1, -0.01, 0.17], [-0.04, -1.26, -0.46], [0.14, -0.44, -1.17]]}], "infrared_active_frequencies_cm-1": [41, 56, 77, 121, 198, 242, 273, 350, 358, 403, 406, 539, 560], "permittivity_that_each_adds": [5.13, 3.44, 0.6, 0.02, 0.22, 0.1, 0.64, 0.0, 0.06, 0.07, 0.25, 0.24, 0.33], "other_optical_frequencies_cm-1": [218, 402, 521], "highest_polar_longitudinal_frequency_cm-1": 635}, "ground_state": {"method": "r²SCAN", "program": "dft", "energy_above_hull_meV_per_atom": 85, "magnetic_order": "none"}, "notes_on_the_results": {"notes": ["Of the 11.1 that the ions add to the mean permittivity, 5.13 comes from the vibration at 41 cm⁻¹ (kinetic energy 55% F and 36% In) and 3.44 from that at 56 cm⁻¹ (61% In and 27% F). The polar vibrations' mean frequency, weighted by what each adds and taken over inverse squares, is 51 cm⁻¹.", "The lowest optical vibration's kinetic energy is 55% F and 36% In, and the highest one's 65% Al and 34% F."]}, "run_times": {"this_property": ["r²SCAN DFPT Γ-point phonons, permittivity and Born charges with their ground state (9 atoms, 4×4×4 k-mesh, further k-points of its own for the field's response): 11 s on 16 vCPUs (AMD EPYC)."]}}